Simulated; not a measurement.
{"formula": "Cu4AuSb", "space_group": "F-43m", "property": "optical response and colour of a metal", "method": {"name": "r²SCAN", "program": "dft", "known_error": "In our tests on 21 metals, its reflectance near 633 nm missed the measured one by 4 percentage points in the median, but by 19 to 28 in copper, TiN and AuAl₂, and in an earlier test by 38 in VN."}, "notes": ["The spectrum is that of independent particles, without local fields or spin–orbit coupling. The free electrons' damping isn't calculated, but taken as 0.1 eV. The transitions between bands are smeared by 0.1 eV, and their lifetimes, which would smooth peaks and dips, are left out.", "A reflectance is a flat surface's at normal incidence, and the colour is that of its mirror reflection in daylight. They and ε are means over polarisations. The film is free-standing and has that mean ε, and the sunlight is AM1.5G. The sphere is far smaller than the wavelength, and a value for a range is a mean over photon energy. The dip is the lowest clear local minimum from 390 to 750 nm, and its place is only rough.", "r²SCAN puts the filled d bands of Cu too high, so any transitions from them begin too low, in a true metal by some tenths of an eV.", "The lowest plasmon is taken as the first energy at which ε₁ rises through zero with an ε₂ under 2, or under 5 if that zero is sharp. The strongest peak of energy loss can lie far higher. Over 8 eV ε₁ often grazes zero, so the plasmon can be many eV wide, and another zero could have counted. Its energy hasn't been tested against measurement."], "values": {"unscreened_plasma_energy_of_free_electrons_eV": 5.67, "lowest_plasmon_eV": 15.17, "interband_onset_eV": null, "reflectance_percent": {"450 nm": 57, "550 nm": 67, "633 nm": 73, "650 nm": 74}, "permittivity_at_633_nm": {"ε1": -16, "ε2": 17}, "dip_in_reflectance": {"wavelength_nm": 430, "reflectance_percent": 56}, "interband_ε2": {"0.5 eV": 98, "0.75 eV": 78, "1 eV": 65, "1.25 eV": 63, "1.5 eV": 28, "2 eV": 16, "3 eV": 13, "5 eV": 7.1}, "plasmonic_quality_−ε1/ε2_at_633_nm": 0.97, "colour_CIELAB": {"L*": 86, "a*": 1, "b*": 9, "C*": 9}, "sunlight_absorbed_by_an_opaque_piece_percent": 27, "daylight_through_a_10_nm_film_percent": 26, "absorption_of_a_small_sphere_in_water_um2_per_um3": {"400 to 700 nm": 17, "700 to 1350 nm": 2.4}, "mean_interband_ε2_from_800_to_2500_nm": 66}, "structure": {"cell": {"a": 7.01}, "sites": [["Cu", "16e", 0.6253, 0.6253, 0.6253], ["Au", "4a", 0, 0, 0], ["Sb", "4c", 0.25, 0.25, 0.25]], "relaxed_in": "r²SCAN", "starting_structure": "a calculated one from the Alexandria database"}, "ground_state": {"method": "r²SCAN", "program": "dft", "energy_above_hull_meV_per_atom": 108, "magnetic_order": "none"}, "notes_on_the_results": {"notes": ["With the transitions between bands, the lowest plasmon lies at 15.17 eV, where the mean ε₁ rises through zero and ε₂, with the free electrons' part, is 1.1.", "Up to 8 eV, the mean ε₂ of the transitions between bands has local peaks of 100 at 0.6 eV and 8.3 at 4.7 eV. It is already over 1 at 0.3 eV, the lowest energy that is looked at, so no onset is given. A clear window, in which it stays under 1 just above the plasmon, is looked for only where the plasmon lies under 5 eV.", "The absorption of a small sphere of it in water has no strong, clear peak between 0.5 and 5 eV, but rises to 75 μm² per μm³ by 5 eV. The sphere's plasmon needs ε₁ near −3.5 and a small ε₂."]}, "run_times": {"this_property": ["r²SCAN single point with independent-particle optics (6 atoms, 9×9×9 k-mesh, 84 bands, k·p interpolation between the k-points): 56 s on 4 vCPUs (Intel Xeon)."]}}